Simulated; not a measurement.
{"formula": "ZrSnS3", "space_group": "Pnma", "property": "surface energy and band edges", "of": {"face": "(1 0 1)", "termination": "Sn, with S at 1.07 Å and S at 2.24 Å beneath it as cut"}, "method": {"name": "r²SCAN+rVV10 on a slab, with HSE06 for the band edges that are marked so", "program": "dft", "known_error": "In our tests on ten faces, ionisation energies were on average 0.4 eV off in HSE06 and 0.8 in r²SCAN, and up to 1.1 and 1.7 too low (MgO), and seven faces' affinities 0.3 and 0.4 eV off on average, and up to 0.9 and 1.2; the surface energy is untested."}, "notes": ["The band edges are the crystal's own, and leave out the face's states in the gap.", "Layers, chains or molecules can stay where the learned potential left them, with forces under the limit, so the outer atoms' moves are unsure.", "The cut isn't flat, but goes round some atoms.", "The cut breaks only long contacts, 3.2 Sn–S (3.07 Å) per nm², for the two new faces together.", "The slab is bare and stoichiometric. A learned potential (PET-OMat) chose its cut and starting positions, from which r²SCAN+rVV10 relaxed it, with its middle held. A reconstruction may have been missed.", "The values leave out spin–orbit coupling.", "The remaining notes are on the crystal's structure and ground state.", "The gap in r²SCAN+rVV10 is typically 20 to 30% too narrow, by our tests."], "values": {"surface_energy_J_per_m2": 0.29, "ionisation_energy_eV": 5.14, "electron_affinity_eV": 4.02, "ionisation_energy_hse06_eV": 5.29, "electron_affinity_hse06_eV": 3.77, "gap_at_face_eV": 0.99, "empty_surface_states_below_conduction_bottom_eV": 0.14, "tensile_surface_stress_averaged_over_directions_N_per_m": 0.1, "outer_atoms_move_out_from_slab_middle_A": {"Sn": -0.17}}, "structure": {"cell": {"a": 9.303, "b": 3.728, "c": 13.83}, "sites": [["Zr", "4c", 0.1622, 0.25, 0.0484], ["Sn", "4c", 0.0445, 0.25, 0.6715], ["S", "4c", 0.0113, 0.25, 0.8921], ["S", "4c", 0.1702, 0.25, 0.4928], ["S", "4c", 0.2719, 0.25, 0.2167]], "relaxed_in": "r²SCAN+rVV10", "starting_structure": "a measured one from the Crystallography Open Database", "slab": {"atoms": 60, "thickness_A": 23.2, "surface_cell": {"a": 3.73, "b": 16.67, "gamma": 90.0}}}, "ground_state": {"method": "r²SCAN+rVV10", "program": "dft", "energy_above_hull_meV_per_atom": 0, "magnetic_order": "none"}, "run_times": {"this_property": ["The learned potential PET-OMat, first guess at the structure, which DFT may not use (20 atoms): 11 s on 4 vCPUs (AMD EPYC).", "The learned potential PET-OMat, screening and relaxations of candidate slabs, 3 runs (at most 128 atoms): from 53 s (1 face) to 5.1 min (14 faces) on 16 vCPUs (Intel Xeon), summing to 7.2 min.", "r²SCAN+rVV10 relaxation in a fixed cell, 6 runs (cell with vacuum): from 21 s (20 atoms, 10 k-points, 7 steps) to 68 s (60 atoms, 10 k-points, 6 steps) on 16 vCPUs (AMD EPYC), summing to 4.2 min.", "r²SCAN+rVV10 single point, 6 runs: from 13 s (20 atoms, 36 k-points) to 35 s (40 atoms, 4 k-points, cell with vacuum) on 4 vCPUs (AMD EPYC), summing to 2.2 min.", "r²SCAN+rVV10 single point, 7 runs: from 11 s (20 atoms, 80 k-points) to 56 s (60 atoms, 12 k-points, cell with vacuum) on 16 vCPUs (AMD EPYC), summing to 3.4 min.", "r²SCAN+rVV10 single point with band energies, 3 runs (bands at 21 k-points, cell with vacuum): from 49 s (40 atoms, 18 k-points) to 1.9 min (60 atoms, 12 k-points) on 16 vCPUs (AMD EPYC), summing to 4.0 min.", "r²SCAN+rVV10 single point with band energies, 2 runs (20 atoms, bands at 1 k-point): 16 s (24 k-points) and 17 s (32 k-points) on 4 vCPUs (AMD EPYC).", "HSE06 single point with band energies (20 atoms, 32 k-points, bands at 3 k-points): 28 s on 32 vCPUs (AMD EPYC).", "HSE06 single point, 3 runs (cell with vacuum): from 3.4 min (20 atoms, 8 k-points) to 16 min (40 atoms, 5 k-points) on 16 vCPUs (AMD EPYC), summing to 30 min.", "Together these used 14 vCPU-hours.", "These runs were for 3 cuts of its faces together."]}}